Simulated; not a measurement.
{"title": "On fluorinated α-Al₂O₃(0001), with 10.2 F per nm², one Al atom takes 1 acac in exchange for the surface's halide", "sort": "ligand exchange", "process": "A model of a step in thermal atomic layer etching. Materials and reagents are varied systematically, so this pair needn't be a known or workable etch.", "surface": "fluorinated α-Al₂O₃(0001), with 10.2 F per nm². The reacting atom is one of the top Al atoms, chosen for its bonds to F. As prepared it has 2 O and 2 F as neighbours, of which 1 F is terminal. But the starting surface here is a rebuilt form that a search found, 0.97 eV below the prepared one in r²SCAN+rVV10, in which the Al atom has moved 5.5 Å and has 3 F and 3 O as neighbours.", "notation": "Each energy is that of its equation's right side less the left, so it's negative where energy is released. What isn't in square brackets is a gas. acac is acetylacetonate.", "series": [{"series": "On fluorides and fluorinated surfaces, a metal atom takes 1 acac in exchange for the surface's halide", "what_changes": "the surface", "here": "fluorinated α-Al₂O₃(0001), with 10.2 F per nm²"}, {"series": "On surfaces of Al₂O₃ that end in a halide, a metal atom takes 1 acac in exchange for the surface's halide", "what_changes": "the face or the site", "here": "fluorinated α-Al₂O₃(0001), with 10.2 F per nm²"}, {"series": "On fluorinated α-Al₂O₃(0001), with 10.2 F per nm², one Al atom takes 1 of an anionic ligand in exchange for the surface's halide", "what_changes": "the ligand", "here": "acac"}, {"series": "On fluorinated α-Al₂O₃(0001), with 10.2 F per nm², one Al atom takes one acac after another", "what_changes": "their number", "here": 1}], "method": {"slab": "The slab was cut from the bulk crystal, with 4 Al–O₃–Al layers, of which the lowest is held. Some of the top layer's O were each exchanged for two F, at places that were sought with the learned potential PET-MAD and ranked in r²SCAN+rVV10. Its back has the same ending, which is held too. For this record DFT relaxed all but the 42 held atoms of the slab's 154 (Al₅₆O₇₀F₂₈), in a periodic cell of 12.58 by 12.58 Å at 120° (1.37 nm²) that is 30 Å high.", "dft": "Plane-wave PAW DFT in our DFT code, with a cutoff of 570 eV (around which the plane waves fade out), the Γ point alone, Gaussian smearing of 0.02 eV and a dipole correction. Each gas is one molecule in a box, at the same cutoff. Structures were converged on r²SCAN+rVV10's own forces, to 0.03 eV/Å unless a doubt says otherwise, by our optimiser, in which a learned potential only chooses the next point. Each energy is then a single point with a search for lower electronic states, magnetic ones included. The values in HSE06-D3(BJ), rev-vdW-DF2, RPBE and ωB97M-V are such single points on r²SCAN+rVV10's structures, and not those methods' own minima or saddles. RPBE has no dispersion term, so can put a state that dispersion binds, as it does a large adsorbed molecule, far too high.", "search": "Each changed surface was searched with the potential PET-MAD-S 1.6, learned from r²SCAN without spin, with D3(BJ) added, in 432 to 672 relaxations from random starts, short hot dynamics, ligands placed anew and hops of anions. Only forms in which every ligand is whole and bonded to the reacting atom, and no other metal atom has moved by over 1.6 Å, were counted. Those counts include a deeper search, from new starts and with more moves of anions, for the starting surface, the surface with 1 acac on its Al atom and 1 F fewer and the surface without its Al atom and 3 F. The prepared surface stays the start unless DFT puts another form over 0.1 eV lower. A further search began from a form of the state before that DFT had relaxed. The vacancy was also searched without the limit on moves, which found nothing over 0.1 eV below the given form. More starts were then made from these states' forms and their relatives' (with other ligands, or more or fewer, on this slab or a like one), and most were first relaxed and ranked with a second learned potential. Such a start led DFT to the given form of [the starting surface] and [the surface without its Al atom and 3 F]. This record's counts and times leave out that ranking, and the starts that weren't kept. Molecules' shapes and spins were searched with the learned potential OrbMol-v2. DFT relaxed the lowest one or few of each, and its own lowest is given. A lower form may exist."}, "known_errors": ["This sort missed our check against the temperatures at which chlorosilanes and TiCl₄ begin to etch fluoride powders, which tests only an order. Over 17 cases, the energy of an atom's whole removal from one flat face in r²SCAN+rVV10 put 28 of 38 like pairs (74%) in the measured order, where the mark was 75% and chance gives 50%. Those cases rest on seven slabs, and no other ligand or sort of surface was tested.", "A search with twice the effort and another seed led DFT to a form of one of the changed surfaces over 0.1 eV lower in 11 of 46 repeated cases (by up to 1.33 eV). Those repeats were made without any deeper search. On halides, slabs with 1.5 to 2.1 times the atoms changed 12 cases' energies by 0.076 eV on average (2.1% of their mean size), and by at most 0.22. VASP, on the same structures and where it found the same total moments, changed 26 cases' energies by 0.035 eV on average (1.3% of their mean size), and by at most 0.18. A finer k-mesh changed 24 cases' energies by 0.007 eV on average (0.2% of their mean size), and by at most 0.08.", "With two or more ligands on the atom, one search alone can miss a far lower form. ", "Molecules and crystals passed our check of the changes between like cases, against measured or tabulated enthalpies, which include the vibrations that these energies lack. r²SCAN+rVV10's mean errors, with their shares of the enthalpies' mean size, were 0.17 eV (5%) for 19 sublimations of halides, 0.10 eV (9%) for 13 gaseous dimers and adducts, 0.31 eV (33%) for 9 gas reactions that each exchange two to four F for Cl (half of it from InF₃ alone) and 0.33 eV (35%) for 4 reactions that form gaseous acetylacetonates. In the first two groups its values mostly lie above the enthalpies. On r²SCAN+rVV10's structures the four shares were 4, 8, 50 and 52% in HSE06-D3(BJ); 11, 10, 39 and 46% in rev-vdW-DF2; 43, 42, 41 and 53% in RPBE; 4, 5, 35 and 24% in ωB97M-V.", "Energies are electronic ones, extrapolated to no smearing, with no zero-point, thermal or entropy terms and no spin–orbit coupling. They hold for this slab and coverage, and the slab's size wasn't varied for this case.", "These are differences between minima. No barrier was calculated, nor any decomposition of the ligands, and each gas is the one written molecule, though some would condense or form larger ones."], "values": [{"quantity": "energy to take up the last ligand from its acid", "definition": "[the starting surface] + Hacac → [the surface with 1 acac on its Al atom and 1 F fewer] + HF", "eV": {"r²SCAN+rVV10": -1.47, "HSE06-D3(BJ)": -1.59, "rev-vdW-DF2": -1.35, "RPBE": -0.76, "ωB97M-V": -1.57}, "agreement": "The 4 methods with dispersion agree on the sign, and span 0.24 eV, or 16% of r²SCAN+rVV10's value. RPBE, without dispersion, has the same sign as r²SCAN+rVV10."}, {"quantity": "energy for the atom to leave with its ligands", "definition": "[the surface with 1 acac on its Al atom and 1 F fewer] → [the surface without its Al atom and 3 F] + AlF₂(acac)", "eV": {"r²SCAN+rVV10": 4.73, "HSE06-D3(BJ)": 4.68, "rev-vdW-DF2": 4.2, "RPBE": 2.73, "ωB97M-V": 4.66}, "agreement": "The 4 methods with dispersion agree on the sign, and span 0.53 eV, or 11% of r²SCAN+rVV10's value. RPBE, without dispersion, has the same sign as r²SCAN+rVV10."}, {"quantity": "energy for the atom to leave as its plain halide", "definition": "[the starting surface] → [the surface without its Al atom and 3 F] + AlF₃", "eV": {"r²SCAN+rVV10": 4.46, "HSE06-D3(BJ)": 4.29, "rev-vdW-DF2": 3.89, "RPBE": 2.86, "ωB97M-V": 4.3}, "agreement": "The 4 methods with dispersion agree on the sign, and span 0.57 eV, or 13% of r²SCAN+rVV10's value. RPBE, without dispersion, has the same sign as r²SCAN+rVV10."}, {"quantity": "energy of the whole removal from this site", "definition": "[the starting surface] + Hacac → [the surface without its Al atom and 3 F] + AlF₂(acac) + HF", "eV": {"r²SCAN+rVV10": 3.26, "HSE06-D3(BJ)": 3.09, "rev-vdW-DF2": 2.85, "RPBE": 1.97, "ωB97M-V": 3.09}, "agreement": "The 4 methods with dispersion agree on the sign, and span 0.41 eV, or 13% of r²SCAN+rVV10's value. RPBE, without dispersion, has the same sign as r²SCAN+rVV10."}, {"quantity": "energy to take up the last ligand from another reagent", "definition": "[the starting surface] + Sn(acac)₂ → [the surface with 1 acac on its Al atom and 1 F fewer] + SnF(acac)", "eV": {"r²SCAN+rVV10": -1.7, "HSE06-D3(BJ)": -1.82, "rev-vdW-DF2": -1.61, "RPBE": -1.32, "ωB97M-V": -1.71}, "agreement": "The 4 methods with dispersion agree on the sign, and span 0.21 eV, or 12% of r²SCAN+rVV10's value. RPBE, without dispersion, has the same sign as r²SCAN+rVV10."}, {"quantity": "energy of the whole removal from this site by that reagent", "definition": "[the starting surface] + Sn(acac)₂ → [the surface without its Al atom and 3 F] + AlF₂(acac) + SnF(acac)", "eV": {"r²SCAN+rVV10": 3.03, "HSE06-D3(BJ)": 2.87, "rev-vdW-DF2": 2.59, "RPBE": 1.41, "ωB97M-V": 2.94}, "agreement": "The 4 methods with dispersion agree on the sign, and span 0.44 eV, or 15% of r²SCAN+rVV10's value. RPBE, without dispersion, has the same sign as r²SCAN+rVV10."}], "states": {"about": "All of these are r²SCAN+rVV10's, unless a key names another method. An atom's number is its place in the cell, and a bonded neighbour is any atom within about 1.3 times the sum of the covalent radii. A slab's gap and edges are those of the whole thin slab at its k-points, surface states and underside included, so they aren't the material's own. Where a molecule has no bound empty level, its LUMO is a state of its box. The dipole is the whole cell's, and is positive where its positive end is on top. Numbers differ from state to state. Positions are those of the reacting atom, its ligands and their bonded neighbours, or of the atoms around a vacancy, with the vacuum along +z.", "each": [{"state": "the starting surface", "formula": "Al₅₆O₇₀F₂₈", "other_starts_relaxed_by_dft_lie_higher_by_eV": [0.2, 0.27, 0.4, 0.97], "bonded_neighbours_Å": {"Al144": "F136 1.73, F149 1.85, F150 1.91, O127 1.89, O125 1.92, O121 1.93"}, "bonds_that_tie_it_to_the_surface_Å": {"Al144": [1.73, 1.85, 1.89, 1.91, 1.92, 1.93]}, "bader_charges_e": {"Al144": 2.62}, "gap_eV": {"r²SCAN+rVV10": 5.84, "HSE06-D3(BJ)": 6.89}, "band_edges_from_the_vacuum_eV": {"r²SCAN+rVV10": {"highest_filled": -8.89, "lowest_empty": -3.05}, "HSE06-D3(BJ)": {"highest_filled": -9.8, "lowest_empty": -2.9}}, "dipole_e_Å": 0.89, "positions_Å": "O121 10.51 3.51 14.92; O125 9.64 1.13 14.73; O127 12.09 1.51 14.76; F136 9.49 2.67 16.96; Al144 10.77 1.96 16.04; F149 10.54 0.27 16.77; F150 12.40 2.51 16.88"}, {"state": "the surface with 1 acac on its Al atom and 1 F fewer", "formula": "Al₅₆C₅H₇O₇₂F₂₇", "other_starts_relaxed_by_dft_lie_higher_by_eV": [0.1, 0.11, 0.27, 1.2, 1.2, 1.21, 1.48], "bonded_neighbours_Å": {"Al144": "F136 1.75, F151 1.92, O127 1.84, O154 1.89, O121 1.91, O125 1.94"}, "bonds_that_tie_it_to_the_surface_Å": {"Al144": [1.75, 1.84, 1.91, 1.92, 1.94]}, "ligands'_bonds_to_metal_atoms_Å": ["acac: O154–Al144 1.89, O154–Al145 2.04, O160–Al145 1.80"], "rise_from_its_starting_place_Å": -0.02, "bader_charges_e": {"Al144": 2.61, "O154": -1.43, "O160": -1.34, "sum over the ligands": -0.82}, "gap_eV": {"r²SCAN+rVV10": 3.82, "HSE06-D3(BJ)": 4.74}, "band_edges_from_the_vacuum_eV": {"r²SCAN+rVV10": {"highest_filled": -7.37, "lowest_empty": -3.55}, "HSE06-D3(BJ)": {"highest_filled": -7.94, "lowest_empty": -3.21}}, "dipole_e_Å": 2.15, "positions_Å": "O121 10.54 3.49 14.91; O125 9.66 1.14 14.71; O127 12.14 1.41 14.83; F136 9.50 2.61 16.93; Al144 10.84 1.96 16.02; Al145 13.74 1.34 15.78; F151 10.50 0.23 16.77; O154 12.42 2.32 16.98; C155 12.74 2.99 18.09; C156 11.82 4.07 18.51; C157 13.90 2.67 18.76; C158 14.75 1.61 18.39; C159 15.88 1.18 19.25; O160 14.61 0.95 17.31; H161 12.16 4.54 19.43; H162 10.81 3.69 18.63; H163 11.77 4.84 17.73; H164 14.14 3.23 19.65; H165 16.81 1.30 18.69; H166 15.77 0.12 19.46; H167 15.93 1.75 20.18"}, {"state": "Hacac", "formula": "C₅H₈O₂", "bonded_neighbours_Å": {"H1": "O8 1.03"}, "bader_charges_e": {"H1": 0.65, "O8": -1.2}}, {"state": "HF", "formula": "HF", "bonded_neighbours_Å": {"H1": "F2 0.92"}, "bader_charges_e": {"H1": 0.72, "F2": -0.72}}, {"state": "the surface without its Al atom and 3 F", "formula": "Al₅₅O₇₀F₂₅", "other_starts_relaxed_by_dft_lie_higher_by_eV": [0.55, 0.56, 0.66, 0.76, 0.76, 0.93], "bonded_neighbours_Å": {"O125": "Al143 1.69, Al119 1.81, Al106 1.92", "O127": "Al144 1.74, Al113 1.78, Al106 1.87", "O121": "Al141 1.74, Al117 1.78, Al106 1.86", "Al141": "F147 1.64, F134 1.88, O133 1.74, O121 1.74", "Al143": "O125 1.69, O120 1.70, O129 1.71", "F148": "Al144 1.64", "Al119": "O133 1.77, O125 1.81, O88 1.90, O101 1.94, O98 2.00, F136 1.81", "F136": "Al119 1.81, Al110 1.83"}, "gap_eV": {"r²SCAN+rVV10": 5.66, "HSE06-D3(BJ)": 6.65}, "dipole_e_Å": 0.97, "positions_Å": "Al119 8.04 1.61 13.92; O121 10.47 3.60 14.77; O125 9.54 1.13 14.81; O127 12.18 1.55 14.78; F136 6.96 0.37 14.67; Al141 8.96 3.99 15.53; Al143 9.84 -0.53 15.00; F148 13.44 2.67 17.14"}, {"state": "AlF₂(acac)", "formula": "AlC₅H₇O₂F₂", "bonded_neighbours_Å": {"Al1": "F2 1.65, F3 1.65, O10 1.80, O4 1.80"}, "bader_charges_e": {"Al1": 2.6, "F2": -0.88, "F3": -0.88, "O4": -1.35, "O10": -1.35}, "homo_lumo_gap_eV": {"r²SCAN+rVV10": 3.88, "HSE06-D3(BJ)": 4.72}, "positions_Å": "Al1 7.60 10.07 7.10; F2 6.19 9.71 6.33; F3 8.78 10.78 6.19; O4 7.27 11.06 8.56; C5 7.49 10.70 9.78; C6 7.14 11.71 10.81; C7 8.03 9.46 10.13; C8 8.38 8.48 9.20; C9 8.95 7.18 9.64; O10 8.25 8.62 7.93; H11 7.33 11.36 11.82; H12 6.08 11.97 10.71; H13 7.70 12.63 10.63; H14 8.18 9.25 11.18; H15 9.04 7.11 10.72; H16 9.93 7.04 9.18; H17 8.31 6.37 9.27"}, {"state": "AlF₃", "formula": "AlF₃", "bonded_neighbours_Å": {"Al1": "F4 1.63, F3 1.63, F2 1.63"}, "bader_charges_e": {"Al1": 2.6, "F4": -0.87}}, {"state": "Sn(acac)₂", "formula": "SnC₁₀H₁₄O₄", "bonded_neighbours_Å": {"Sn1": "O8 2.15, O22 2.15, O2 2.26, O16 2.26"}, "bader_charges_e": {"Sn1": 1.45, "O22": -1.25}}, {"state": "SnF(acac)", "formula": "SnC₅H₇O₂F", "bonded_neighbours_Å": {"Sn1": "F2 1.96, O9 2.13, O3 2.13"}, "bader_charges_e": {"Sn1": 1.44, "F2": -0.76, "O9": -1.25}}]}, "run_times": ["r²SCAN+rVV10 relaxation in our DFT code, with the learned potential PET-MAD choosing the steps, 29 runs (150 to 167 atoms): 70 to 509 s each on 16 vCPUs (AMD EPYC, AMD EPYC 9755, Intel Xeon, Intel Xeon 6975P-C).", "r²SCAN+rVV10 single point in our DFT code, with a search for lower electronic states, 28 runs (150 to 167 atoms): 54 to 229 s each on 16 vCPUs (AMD EPYC, AMD EPYC 9755, Intel Xeon, Intel Xeon 6975P-C).", "search for low forms with the learned potential PET-MAD and D3(BJ), 9 runs (150 to 167 atoms): 1,335 to 7,473 s each on 16 vCPUs (AMD EPYC).", "search for low forms with the learned potential PET-MAD and D3(BJ), 2 runs (154 atoms): 2,964 to 3,187 s each on 32 vCPUs (AMD EPYC, Intel Xeon).", "rev-vdW-DF2 single point in our DFT code, with a search for lower electronic states, 4 runs (150 to 167 atoms): 95 to 166 s each on 16 vCPUs (AMD EPYC 9755, Intel Xeon).", "RPBE single point in our DFT code, with a search for lower electronic states, 4 runs (150 to 167 atoms): 62 to 79 s each on 16 vCPUs (AMD EPYC 9755, Intel Xeon).", "HSE06-D3(BJ) single point in our DFT code, with a search for lower electronic states, 4 runs (150 to 167 atoms): 13 to 21 s each on one H100.", "ωB97M-V single point in our DFT code, with a search for lower electronic states, 4 runs (150 to 167 atoms): 32 to 36 s each on one H100.", "search for a molecule's low forms with the learned potential OrbMol-v2, 6 runs (2 to 29 atoms): 16 to 932 s each on 8 vCPUs (AMD EPYC).", "r²SCAN+rVV10 relaxation of a molecule in our DFT code, with the learned potential OrbMol-v2 choosing the steps, 6 runs (2 to 29 atoms): 12 to 823 s each on 16 vCPUs (AMD EPYC).", "r²SCAN+rVV10 single point of a molecule in our DFT code, with a search for lower electronic states, 4 runs (2 to 16 atoms): 29 to 53 s each on 8 vCPUs (AMD EPYC).", "rev-vdW-DF2 single point of a molecule in our DFT code, with a search for lower electronic states, 4 runs (2 to 16 atoms): 18 to 34 s each on 8 vCPUs (AMD EPYC).", "RPBE single point of a molecule in our DFT code, with a search for lower electronic states, 4 runs (2 to 16 atoms): 9 to 20 s each on 8 vCPUs (AMD EPYC).", "HSE06-D3(BJ) single point of a molecule in our DFT code, with a search for lower electronic states, 3 runs (15 to 29 atoms): 13 to 19 s each on one H200.", "ωB97M-V single point of a molecule in our DFT code, with a search for lower electronic states, 4 runs (15 to 29 atoms): 18 to 29 s each on one H200.", "HSE06-D3(BJ) single point of a molecule in our DFT code, with a search for lower electronic states, 2 runs (2 to 4 atoms): 19 to 20 s each on 8 vCPUs (AMD EPYC).", "ωB97M-V single point of a molecule in our DFT code, with a search for lower electronic states, 2 runs (2 to 4 atoms): 63 to 66 s each on 8 vCPUs (AMD EPYC).", "r²SCAN+rVV10 single point of a molecule in our DFT code, with a search for lower electronic states, 2 runs (17 to 29 atoms): 33 to 47 s each on 16 vCPUs (AMD EPYC).", "rev-vdW-DF2 single point of a molecule in our DFT code, with a search for lower electronic states, 2 runs (17 to 29 atoms): 25 to 32 s each on 16 vCPUs (AMD EPYC).", "RPBE single point of a molecule in our DFT code, with a search for lower electronic states, 2 runs (17 to 29 atoms): 17 s each on 16 vCPUs (AMD EPYC).", "HSE06-D3(BJ) single point of a molecule in our DFT code, with a search for lower electronic states (17 atoms): 13 s on one H100."]}